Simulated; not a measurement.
{"series": "Ions by the loss of Me from BMe(NMe2)ₙ, in the gas", "what_changes": "the number of NMe2 ligands, n", "about": "These values are gathered from the members' own records, and the series may have further members that aren't given here. A pair of members is compared in the methods that have both. The methods disagree on it if two put it in opposite orders, each by more than any stated margin, and it's otherwise too close to tell if one is within that margin. Signs are counted likewise. A percentage is null where the mean size is within the margin. Agreement between methods doesn't show that they're right.", "quantities": [{"quantity": "the threshold at 0 K of dissociative attachment, with the electron on what is lost, in eV", "methods_and_checks": ["A threshold is the least energy that an electron has to bring for the parts at rest, with no barrier or resonance calculated, and a negative one means that the step gives out energy. Single points in PySCF, in a triple-zeta basis with diffuse functions (quadruple zeta for CCSD(T)), on ωB97X-D3(BJ) structures, with a shared spin–orbit shift and, unless the value is vertical, zero-point energy. A member may never have been made. Each ion has the lowest form that any start reached. Other isomers weren't searched for, and may lie lower. Thresholds of attachment aren't checked against measurements."], "members": [{"member": "e⁻ + BMe → B + CH3⁻", "ωB97M-V": 4.0, "PBE0-D3(BJ)": 3.99, "r²SCAN-D4": 3.86, "B2GP-PLYP-D3(BJ)": 3.88, "CCSD(T)": 3.83}, {"member": "e⁻ + BMe(NMe2) → B(NMe2) + CH3⁻", "ωB97M-V": 2.76, "PBE0-D3(BJ)": 3.22, "r²SCAN-D4": 3.22, "B2GP-PLYP-D3(BJ)": 2.96, "CCSD(T)": 2.75}, {"member": "e⁻ + BMe(NMe2)2 → B(NMe2)2 + CH3⁻", "ωB97M-V": 4.32, "PBE0-D3(BJ)": 4.2, "r²SCAN-D4": 4.04, "B2GP-PLYP-D3(BJ)": 4.22, "CCSD(T)": 4.21}], "agreement": {"margin": 0.05, "all methods": {"on_each_member's_sign": {"agree": 3, "disagree": 0}, "on_each_pair's_order": {"agree": 3, "disagree": 0}}, "PBE0-D3(BJ) against ωB97M-V": {"on_each_member's_sign": {"agree": 3, "disagree": 0}, "on_each_pair's_order": {"agree": 3, "disagree": 0}, "mean_difference": 0.11, "mean_absolute_difference_as_percent_of_the_mean_size": 5.3, "mean_absolute_difference_in_changes_between_members_as_percent_of_their_mean_size": 37.2}, "r²SCAN-D4 against ωB97M-V": {"on_each_member's_sign": {"agree": 3, "disagree": 0}, "on_each_pair's_order": {"agree": 3, "disagree": 0}, "mean_difference": 0.0133, "mean_absolute_difference_as_percent_of_the_mean_size": 7.9, "mean_absolute_difference_in_changes_between_members_as_percent_of_their_mean_size": 47.4}, "B2GP-PLYP-D3(BJ) against ωB97M-V": {"on_each_member's_sign": {"agree": 3, "disagree": 0}, "on_each_pair's_order": {"agree": 3, "disagree": 0}, "mean_difference": -0.00667, "mean_absolute_difference_as_percent_of_the_mean_size": 3.8, "mean_absolute_difference_in_changes_between_members_as_percent_of_their_mean_size": 20.5}, "CCSD(T) against ωB97M-V": {"on_each_member's_sign": {"agree": 3, "disagree": 0}, "on_each_pair's_order": {"agree": 3, "disagree": 0}, "mean_difference": -0.0967, "mean_absolute_difference_as_percent_of_the_mean_size": 2.6, "mean_absolute_difference_in_changes_between_members_as_percent_of_their_mean_size": 10.3}}}, {"quantity": "the threshold at 0 K of dissociative ionisation, in eV", "methods_and_checks": ["A threshold is the least energy that an electron has to bring for the parts at rest, with no barrier or resonance calculated, and a negative one means that the step gives out energy. Single points in PySCF, in a triple-zeta basis with diffuse functions (quadruple zeta for CCSD(T)), on ωB97X-D3(BJ) structures, with a shared spin–orbit shift and, unless the value is vertical, zero-point energy. A member may never have been made. Each ion has the lowest form that any start reached. Other isomers weren't searched for, and may lie lower. The check that follows covers only the members that are marked as within it. On 16 measured thresholds of dissociative ionisation (of halomethanes, three hydrides and three carbonyls), ωB97M-V is off by a mean of 0.25 eV (2.1%), which passes the limit of 3% that was set beforehand, as do its trends."], "members": [{"member": "e⁻ + BMe → B⁺ + CH3 + 2 e⁻", "ωB97M-V": 12.3, "PBE0-D3(BJ)": 12.56, "r²SCAN-D4": 12.49, "B2GP-PLYP-D3(BJ)": 12.3, "CCSD(T)": 12.12}, {"member": "e⁻ + BMe(NMe2) → B(NMe2)⁺ + CH3 + 2 e⁻", "ωB97M-V": 11.24, "PBE0-D3(BJ)": 11.31, "r²SCAN-D4": 11.11, "B2GP-PLYP-D3(BJ)": 11.12, "CCSD(T)": 11.23}, {"member": "e⁻ + BMe(NMe2)2 → B(NMe2)2⁺ + CH3 + 2 e⁻", "ωB97M-V": 9.18, "PBE0-D3(BJ)": 9.15, "r²SCAN-D4": 9.0, "B2GP-PLYP-D3(BJ)": 9.02, "CCSD(T)": 9.2}], "agreement": {"margin": 0.05, "all methods": {"on_each_member's_sign": {"agree": 3, "disagree": 0}, "on_each_pair's_order": {"agree": 3, "disagree": 0}}, "PBE0-D3(BJ) against ωB97M-V": {"on_each_member's_sign": {"agree": 3, "disagree": 0}, "on_each_pair's_order": {"agree": 3, "disagree": 0}, "mean_difference": 0.1, "mean_absolute_difference_as_percent_of_the_mean_size": 1.1, "mean_absolute_difference_in_changes_between_members_as_percent_of_their_mean_size": 9.3}, "r²SCAN-D4 against ωB97M-V": {"on_each_member's_sign": {"agree": 3, "disagree": 0}, "on_each_pair's_order": {"agree": 3, "disagree": 0}, "mean_difference": -0.04, "mean_absolute_difference_as_percent_of_the_mean_size": 1.5, "mean_absolute_difference_in_changes_between_members_as_percent_of_their_mean_size": 11.9}, "B2GP-PLYP-D3(BJ) against ωB97M-V": {"on_each_member's_sign": {"agree": 3, "disagree": 0}, "on_each_pair's_order": {"agree": 3, "disagree": 0}, "mean_difference": -0.0933, "mean_absolute_difference_as_percent_of_the_mean_size": 0.9, "mean_absolute_difference_in_changes_between_members_as_percent_of_their_mean_size": 5.1}, "CCSD(T) against ωB97M-V": {"on_each_member's_sign": {"agree": 3, "disagree": 0}, "on_each_pair's_order": {"agree": 3, "disagree": 0}, "mean_difference": -0.0567, "mean_absolute_difference_as_percent_of_the_mean_size": 0.6, "mean_absolute_difference_in_changes_between_members_as_percent_of_their_mean_size": 6.4}}}, {"quantity": "the threshold at 0 K of dissociative attachment, with the electron on what remains, in eV", "methods_and_checks": ["A threshold is the least energy that an electron has to bring for the parts at rest, with no barrier or resonance calculated, and a negative one means that the step gives out energy. Single points in PySCF, in a triple-zeta basis with diffuse functions (quadruple zeta for CCSD(T)), on ωB97X-D3(BJ) structures, with a shared spin–orbit shift and, unless the value is vertical, zero-point energy. A member may never have been made. Each ion has the lowest form that any start reached. Other isomers weren't searched for, and may lie lower. Thresholds of attachment aren't checked against measurements."], "members": [{"member": "e⁻ + BMe → B⁻ + CH3", "ωB97M-V": 3.73, "PBE0-D3(BJ)": 3.45, "r²SCAN-D4": 3.15, "B2GP-PLYP-D3(BJ)": 3.61, "CCSD(T)": 3.63}, {"member": "e⁻ + BMe(NMe2)2 → B(NMe2)2⁻ + CH3", "ωB97M-V": 4.38, "PBE0-D3(BJ)": 4.36, "r²SCAN-D4": 4.14, "B2GP-PLYP-D3(BJ)": 4.34, "CCSD(T)": 4.26}], "agreement": {"margin": 0.05, "all methods": {"on_each_member's_sign": {"agree": 2, "disagree": 0}, "on_each_pair's_order": {"agree": 1, "disagree": 0}}, "PBE0-D3(BJ) against ωB97M-V": {"on_each_member's_sign": {"agree": 2, "disagree": 0}, "on_each_pair's_order": {"agree": 1, "disagree": 0}, "mean_difference": -0.15, "mean_absolute_difference_as_percent_of_the_mean_size": 3.7, "mean_absolute_difference_in_changes_between_members_as_percent_of_their_mean_size": 40.0}, "r²SCAN-D4 against ωB97M-V": {"on_each_member's_sign": {"agree": 2, "disagree": 0}, "on_each_pair's_order": {"agree": 1, "disagree": 0}, "mean_difference": -0.41, "mean_absolute_difference_as_percent_of_the_mean_size": 10.1, "mean_absolute_difference_in_changes_between_members_as_percent_of_their_mean_size": 52.3}, "B2GP-PLYP-D3(BJ) against ωB97M-V": {"on_each_member's_sign": {"agree": 2, "disagree": 0}, "on_each_pair's_order": {"agree": 1, "disagree": 0}, "mean_difference": -0.08, "mean_absolute_difference_as_percent_of_the_mean_size": 2.0, "mean_absolute_difference_in_changes_between_members_as_percent_of_their_mean_size": 12.3}, "CCSD(T) against ωB97M-V": {"on_each_member's_sign": {"agree": 2, "disagree": 0}, "on_each_pair's_order": {"agree": 1, "disagree": 0}, "mean_difference": -0.11, "mean_absolute_difference_as_percent_of_the_mean_size": 2.7, "mean_absolute_difference_in_changes_between_members_as_percent_of_their_mean_size": 3.1}}}]}